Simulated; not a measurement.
{"formula": "KPu2F6", "space_group": "I4/mmm", "property": "plasma frequency and Fermi velocity", "method": {"name": "r²SCAN+U (U = 1 eV on Pu)", "program": "The DFT code and BoltzTraP2 26.3.1", "known_error": "In our tests on 28 metals, its plasma frequencies missed the measured ones by 13% in the median and were mostly too high, most of all in the magnets Fe and FeSn, at 1.7 and 2.6 times the measured."}, "notes": ["BoltzTraP2 interpolated the bands from 605 irreducible k-points. The sums over the Fermi surface are at 300 K, without spin–orbit coupling, averaged over magnetic domains. The plasma frequency is Drude's, unscreened. All electrons are taken to have one mean free path λ, which isn't calculated. Correlations that make electrons heavier are left out.", "In reality an actinide's 5f bands are much changed by spin–orbit coupling and by correlation, which are left out, so these figures are only a rough guide wherever those bands reach the Fermi level.", "These figures depend on the U, and this method can leave a real Mott insulator metallic.", "These are the figures of the magnetic order that is given, and can change much with that order.", "The remaining notes are on the crystal's structure and ground state.", "The ground state's moments on plutonium are the spins alone, without the orbital moments that spin–orbit coupling brings. The real moments on plutonium, and their order, may be quite different, and in many such metals they vanish.", "r²SCAN+U can choose the wrong magnetic order, or give one to a crystal that really has none."], "caution": "Some of these results are doubtful; see the notes after them.", "values": {"plasma_frequency_eV": 0.69, "rms_fermi_velocity_1e5_m_per_s": 0.65, "resistivity_times_mean_free_path_1e-16_ohm_m2": 69.8, "lowest_plasma_frequency_eV": 0.04, "highest_plasma_frequency_eV": 0.85, "resistivity_times_mean_free_path_along_best_axis_1e-16_ohm_m2": 46.6, "resistivity_times_mean_free_path_along_worst_axis_1e-16_ohm_m2": null, "spin_polarisation_of_current_percent": 100}, "structure": {"cell": {"a": 4.092, "c": 18.151}, "sites": [["K", "2a", 0, 0, 0], ["Pu", "4e", 0, 0, 0.3358], ["F", "4d", 0, 0.5, 0.25], ["F", "8g", 0, 0.5, 0.0959]], "relaxed_in": "r²SCAN+U (U = 1 eV on Pu)", "starting_structure": "a calculated one from the Alexandria database"}, "ground_state": {"method": "r²SCAN+U", "program": "dft", "energy_above_hull_meV_per_atom": 22, "magnetic_order": "ferromagnetic", "kind_of_order_is_decided_in_this_method": false}, "notes_on_the_results": {"notes": ["The plasma frequency is 0.85 eV in the ab plane and 0.04 along c, with a root mean square of 0.69.", "The resistivity times λ is 46.6 × 10⁻¹⁶ Ω m² in the ab plane and 15000 along c, with a harmonic mean of 69.8. A product of over 999 isn't given as a value, since it is only rough, and the k-mesh's noise can make it far too low.", "The mean plasma frequency is 0.69 eV for the majority spin and 0.00 eV for the minority spin, which add in squares. In these sums the two spins have 0.74 and 0.00 states per eV and atom. With one relaxation time, the current's spin polarisation is 100%, in favour of the majority spin.", "A plasma frequency under 0.2 eV may be mostly the k-mesh's noise.", "The remaining notes are on the crystal's structure and ground state.", "The lowest calculated mixture of competing phases rests on the fitted energy of Pu, with which that metal's compounds can be off by 1 eV for each of its atoms. Alloys and other metal-rich compounds of Pu are left out in r²SCAN+U, and one of them might lower the mixture.", "The magnetic order is undecided, since the lowest states are too close to rank with confidence.", "An order of the f orbitals strains the crystal by up to 0.8% and shifts atoms by up to 0.02 Å, which is averaged out in the structure that is given.", "The crystal comes out as a metal with its U, which suits insulators: a U favours moments, and an order of charges or orbitals that would open a gap can be missed."]}, "run_times": {"this_property": ["r²SCAN+U single point with band energies, 5 runs (9 atoms, 576 k-points, spin-polarised): from 26 s (bands at 98 k-points) to 42 s (bands at 320 k-points) on 16 vCPUs (AMD EPYC), summing to 2.9 min.", "BoltzTraP2, band interpolation and Boltzmann transport, 3 runs (9 atoms, 3 bands): from 3 s (98 irreducible k-points) to 3 s (605 irreducible k-points) on 4 vCPUs (AMD EPYC), summing to 9 s.", "Together these used 47 vCPU-minutes."]}}